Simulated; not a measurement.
{"formula": "RbTl5Br6", "space_group": "C2/m", "property": "relaxed structure and formation energy", "method": {"name": "r²SCAN+rVV10", "program": "our DFT code"}, "notes": ["A learned potential took the relaxation's first steps, and DFT finished it. No distortion of lower symmetry was looked for, except any that an order of spins or orbitals brings, so the crystal may be unstable against one.", "The values with spin–orbit coupling rest on a further run, with no atom moved. All the others leave it out. In our tests on six compounds, our DFT code and VASP differed by 0.01 eV per atom on average in the coupling's effect on the formation energy.", "The hull is built from a list of measured and predicted phases of these elements, in the same method. Most of those were relaxed by a learned potential and then loosely by DFT, which in a few left the potential's cell as it was.", "Without spin–orbit coupling, which lowers free atoms of Tl, Pb, Bi and Po, the cohesive energy is too high.", "A label such as Tl1 counts that element's sites, in the structure's order.", "The formation energy is relative to bcc Rb, hcp Tl and solid Br₂.", "Our list of phases has no other structure of this formula, so none was compared.", "Without spin–orbit coupling, the gap in r²SCAN+rVV10 of a halide of Tl or Pb is typically about 10% too narrow.", "With spin–orbit coupling a gap in r²SCAN+rVV10 is usually too narrow, so it needn't be nearer the real one than the gap without."], "structure": {"cell": {"a": 8.134, "b": 14.083, "c": 8.135, "beta": 109.46}, "sites": [["Rb", "2a", 0, 0, 0], ["Tl", "2d", 0, 0.5, 0.5], ["Tl", "4g", 0, 0.3326, 0], ["Tl", "4h", 0, 0.165, 0.5], ["Br", "4i", 0.2558, 0, 0.7509], ["Br", "8j", 0.2462, 0.331, 0.7466]], "relaxed_in": "r²SCAN+rVV10", "before_relaxation": {"source": "a calculated one from the Alexandria database", "space_group": "C2/m", "cell": {"a": 8.318, "b": 14.409, "c": 8.318, "beta": 109.49}, "sites": [["Rb", "2a", 0, 0, 0], ["Tl", "2d", 0, 0.5, 0.5], ["Tl", "4g", 0, 0.3331, 0], ["Tl", "4h", 0, 0.1657, 0.5], ["Br", "4i", 0.2556, 0, 0.7498], ["Br", "8j", 0.2464, 0.3307, 0.7468]]}}, "values": {"formation_energy_eV_per_atom": -1.096, "energy_above_hull_meV_per_atom": 30, "cohesive_energy_eV_per_atom": 2.89, "band_gap_eV": 2.8, "gap_is_direct": true, "least_direct_gap_eV": 2.8, "density_g_per_cm3": 6.0, "volume_Å3_per_atom": 36.61, "magnetic_order": "none", "formation_energy_with_spin_orbit_eV_per_atom": -1.025, "band_gap_with_spin_orbit_eV": 2.54, "least_direct_gap_with_spin_orbit_eV": 2.54, "dimensions_of_bonding": 3, "is_polar": false, "nearest_neighbours_Å": {"Tl–Br": 3.29, "Rb–Br": 3.35}, "neighbours": {"Rb": "6 Br (2 at 3.35 and 4 at 3.37 Å) [RbBr₆ octahedron]", "Tl1": "6 Br (2 at 3.29 and 4 at 3.32 Å) [TlBr₆ octahedron]", "Tl2": "6 Br (4 at 3.31 and 2 at 3.32 Å) [TlBr₆ octahedron]", "Tl3": "6 Br (2 at 3.29, 2 at 3.32 and 2 at 3.33 Å) [TlBr₆ octahedron]", "Br1": "5 Tl (1 at 3.29, 2 at 3.31 and 2 at 3.33 Å) and 1 Rb at 3.35 Å", "Br2": "5 Tl (1 at 3.29, 1 at 3.31 and 3 at 3.32 Å) and 1 Rb at 3.37 Å"}, "lowest_mixture_of_other_formulas": [{"formula": "TlBr", "space_group": "Pm-3m", "share_of_atoms": 0.833, "formation_energy_eV_per_atom": -0.954, "structure_is_from": "the Materials Project"}, {"formula": "RbBr", "space_group": "Pm-3m", "share_of_atoms": 0.167, "formation_energy_eV_per_atom": -1.985, "structure_is_from": "the Materials Project"}], "energy_above_that_mixture_meV_per_atom": 30}, "notes_on_the_results": {"notes": ["Through their 6 Br, Tl1 and Tl3 each share edges with 10 Tl, and corners with 4 Tl (Tl–Br–Tl 178°). Through its 6 Br, Tl2 shares edges with 9 Tl, and corners with 6 Tl (Tl–Br–Tl 178°). That count leaves out Rb.", "The RbBr in the mixture lies 3 meV per atom below its usual form, which is in space group Fm-3m (COD 9009737).", "The relaxed crystal is itself among the listed phases, one from Alexandria.", "No moments survive from a start with parallel spins.", "The band gap is direct, at the zone-boundary point k = (0, 1, 0). The valence bands are as high at Γ, to within 0.01 eV. Here k is in the reciprocal axes of the conventional cell."], "on_the_method": {"known_error": "On compounds with a large volume per atom in our tests, it missed measured formation enthalpies by 0.06 eV per atom and volumes by 1.7% on average. Its competing phases and elements may have used any of our builds. Put on one zero, their energies agreed within 0.13 meV per atom in nine of ten, but about one magnetic run in fifty ended in another state."}}, "run_times": {"relaxation_and_ground_state": ["The learned potential PET-MAD, first guess at the structure, which DFT may not use (12 atoms): 10 s on 4 vCPUs (AMD EPYC).", "Our DFT code, r²SCAN+rVV10 single point, 2 runs (12 atoms): 5 s (16 k-points) and 28 s (3×3×3 k-mesh, spin-polarised) on 4 vCPUs.", "Our DFT code, r²SCAN+rVV10 relaxation, 2 runs (12 atoms): 8 s (3×3×3 k-mesh, 7 steps) and 9 s (100 k-points, 2 steps) on 16 vCPUs (Intel Xeon).", "Our DFT code, r²SCAN+rVV10 single point with band energies, 2 runs (12 atoms, 3×3×3 k-mesh): 9 s (bands at 47 k-points) and 12 s (bands at 75 k-points) on 16 vCPUs (Intel Xeon).", "Our DFT code, r²SCAN+rVV10+SOC single point with band energies, 2 runs (12 atoms, 16 k-points): 14 s (bands at 7 k-points) and 14 s (with a search for the band edges over many further k-points) on 16 vCPUs (Intel Xeon).", "Together these used 20 vCPU-minutes."]}}